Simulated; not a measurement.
{"formula": "NaCe5S8", "space_group": "I-4", "property": "relaxed structure and formation energy", "method": {"name": "r²SCAN", "program": "dft", "known_error": "On compounds other than oxides and halides in our tests, it missed measured formation enthalpies by 0.06 eV per atom and volumes by 1.6% on average. Its competing phases and elements may have used any of our builds. Put on one zero, their energies agreed within 0.13 meV per atom in nine of ten, but about one magnetic run in fifty ended in another state."}, "notes": ["A learned potential took the relaxation's first steps, and DFT finished it. No distortion of lower symmetry was looked for, except any that an order of spins or orbitals brings, so the crystal may be unstable against one.", "The hull is built from a list of measured and predicted phases of these elements, in the same method. Most of those were relaxed by a learned potential and then loosely by DFT, which in a few left the potential's cell as it was.", "A label such as Ce1 counts that element's sites, in the structure's order.", "The formation energy is relative to bcc Na, fcc Ce and orthorhombic S₈.", "Our list of phases has no other structure of this formula, so none was compared.", "The relaxed crystal is itself among the listed phases, one from the Materials Project.", "r²SCAN leaves the 4f electron of trivalent Ce at the Fermi level, which can make an insulator a metal. A partly filled 4f shell has several states in r²SCAN, and a calculation can end in one that is up to 0.1 eV per atom above the lowest.", "Beside the open 4f shell of trivalent Ce, Eu or Yb, the gap in r²SCAN usually opens at the 4f levels, and was 4 to 8 times too narrow in our tests on five oxides.", "r²SCAN can choose the wrong magnetic order, or give one to a crystal that really has none.", "The moment on Ce is the spin alone, without the orbital moment, which opposes the spin and is usually larger."], "caution": "Some of these results are doubtful; see the notes after them.", "structure": {"cell": {"a": 8.656, "c": 8.649}, "sites": [["Na", "2a", 0, 0, 0], ["Ce", "2c", 0, 0.5, 0.25], ["Ce", "8g", 0.1299, 0.2521, 0.6297], ["S", "8g", 0.0721, 0.3252, 0.9502], ["S", "8g", 0.0745, 0.1819, 0.3125]], "relaxed_in": "r²SCAN", "before_relaxation": {"source": "a calculated one from the Materials Project", "space_group": "I-4", "cell": {"a": 8.543, "c": 8.568}, "sites": [["Na", "2a", 0, 0, 0], ["Ce", "2c", 0, 0.5, 0.25], ["Ce", "8g", 0.1292, 0.2513, 0.6301], ["S", "8g", 0.0741, 0.3279, 0.952], ["S", "8g", 0.0771, 0.1802, 0.3104]]}}, "values": {"formation_energy_eV_per_atom": -2.329, "energy_above_hull_meV_per_atom": 0, "cohesive_energy_eV_per_atom": 5.51, "band_gap_eV": 0.78, "gap_is_direct": false, "least_direct_gap_eV": 0.81, "density_g_per_cm3": 5.02, "volume_Å3_per_atom": 23.15, "magnetic_order": "ferrimagnetic", "kind_of_order_is_decided_in_this_method": false, "net_moment_μB_per_formula_unit": 3.0, "dimensions_of_bonding": 3, "is_polar": false, "nearest_neighbours_Å": {"Ce–S": 2.85, "Na–S": 2.92}, "neighbours": {"Na": "8 S (4 at 2.92 and 4 at 3.19 Å)", "Ce1": "8 S (4 at 2.88 and 4 at 3.07 Å)", "Ce2": "8 S at 2.85 to 3.15 Å", "S1": "5 Ce at 2.88 to 3.12 Å and 1 Na at 2.92 Å", "S2": "5 Ce at 2.85 to 3.15 Å and 1 Na at 3.19 Å"}, "lowest_mixture_of_other_formulas": [{"formula": "Ce2S3", "space_group": "Pnma", "share_of_atoms": 0.714, "formation_energy_eV_per_atom": -2.422, "structure_is_from": "the Materials Project"}, {"formula": "NaCeS2", "space_group": "R-3m", "share_of_atoms": 0.286, "formation_energy_eV_per_atom": -2.094, "structure_is_from": "the Materials Project"}], "energy_above_that_mixture_meV_per_atom": -1}, "notes_on_the_results": {"notes": ["Through its 8 S, Na shares faces with 8 Ce, edges with 4 Ce, and corners with 8 Ce. Through its 8 S, Ce1 shares faces with 8 Ce, edges with 4 Na, and corners with 8 Ce. Through its 8 S, Ce2 shares faces with 2 Na and 6 Ce, edges with 4 Ce, and corners with 2 Na and 6 Ce.", "The magnetic order is undecided, since the lowest states are too close to rank with confidence.", "The gap depends on the order: in r²SCAN and on the same k-points, another state, with a net moment of 1.0 μB per formula unit, has a gap that is 0.06 eV wider.", "The magnetic order is in doubt, since the runs that ranked the orders may have filled the orbitals differently.", "The band gap is indirect, from Γ to the zone-boundary point k = (0.5, 0, 0.5). Both edges of the gap belong to the majority spin. The least direct gap within one spin lies at the zone-boundary point k = (0.5, 0, 0.5). Here k is in the reciprocal axes of the conventional cell."]}, "run_times": {"relaxation_and_ground_state": ["The learned potential PET-MAD, first guess at the structure, which DFT may not use (14 atoms): 13 s on 4 vCPUs (AMD EPYC).", "r²SCAN single point, 6 runs (14 atoms, spin-polarised): from 5.4 min (3×3×3 k-mesh) to 13 min (96 k-points, light settings) on 4 vCPUs (Intel Xeon), summing to 54 min.", "r²SCAN single point, 10 runs (spin-polarised): from 4.0 min (28 atoms, 48 k-points, light settings) to 24 min (28 atoms, 96 k-points) on 16 vCPUs, summing to 86 min.", "r²SCAN relaxation, with its SCF unconverged (14 atoms, 5×5×5 k-mesh, spin-polarised): 2.8 min on 16 vCPUs (Intel Xeon).", "r²SCAN relaxation (14 atoms, 5×5×5 k-mesh, spin-polarised, 7 steps): 16 min on 16 vCPUs (Intel Xeon).", "r²SCAN single point, 3 runs (14 atoms, light settings): from 28 s (96 k-points) to 71 s (32 k-points, spin-polarised) on 4 vCPUs (Intel Xeon), summing to 2.7 min.", "r²SCAN single point, 5 runs (14 atoms, spin-polarised): from 59 s (96 k-points, light settings) to 2.6 min (192 k-points) on 16 vCPUs (Intel Xeon), summing to 7.8 min.", "r²SCAN single point with band energies, 2 runs (14 atoms, 192 k-points, spin-polarised): 3.0 min (bands at 86 k-points) and 4.0 min (bands at 244 k-points) on 16 vCPUs (Intel Xeon).", "Together these used 35 vCPU-hours."]}}